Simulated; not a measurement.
{"property": "core-level binding energies and their shifts (XPS)", "surface": "bare Pd(111)", "species": "SiCl4 (silicon tetrachloride), after a reaction on the surface. It is split into Cl3Si (bonded to the surface's Pd) and Cl (bonded to the surface's Pd). Within the adsorbate 1 Si–Cl bond opened.", "structure_from": "r²SCAN+rVV10 in our DFT code relaxed it, after a search with a learned potential. That search was for the whole adsorbate and met this product on the way, so other products may lie lower, and the barrier to it wasn't calculated. In that functional it lies at -2.38 eV from the clean slab and the free adsorbate.", "series": ["Core levels of the products of the adsorption of the chlorosilanes on bare Pd(111), changing the number of Cl", "Core levels of the products of the adsorption of the compounds SiX4 on bare Pd(111), changing the ligands", "Core levels of the products of the adsorption of the compounds MCl4 on bare Pd(111), changing the central atom M", "Core levels of the products of the adsorption of SiCl4 on the close-packed faces of bare metals, changing the metal"], "slab": "The slab was cut from the bulk crystal, with 4 atomic layers. The lowest 2 are held at the bulk's places. Here its cell has 64 Pd, Si and 4 Cl in all, on 1.05 nm², which makes 0.95 of the added species per nm².", "definition": "A binding energy is the energy that takes one electron out of that atom's core shell, with the other electrons relaxed and the nuclei held, as in the main line of an X-ray photoelectron spectrum (XPS). It counts from the Fermi level. For a shift from a gas, the clean face's work function is added. A shift is this line less the other, so that a positive one is a higher binding energy. Its initial-state part is the change in the depth of the shell's Kohn–Sham level without a hole, and its final-state part is the rest, which is negative where the hole is better screened. Satellites, multiplets and vibrations are left out.", "method": "Plane-wave PAW DFT in VASP 6.6.1, in r²SCAN, RPBE and PBEsol, all on that one structure, with a cutoff of 450 eV, real-space projectors, Gaussian smearing of 0.15 eV, a shifted 3×3 mesh, and the Coulomb kernel cut off across the vacuum. The PAW files are Pd, Si_GW and Cl_GW. Each energy is the difference of two self-consistent total energies, with and without the hole (ΔSCF). The hole is spherical and has no spin, and the rest of the core is frozen. The runs have no spin. The electron goes to the Fermi level. Our own classical correction, for a charge and its mirror image with the calculated dipole, takes out the repulsion of the hole's periodic images. Charges are Bader's, from critic2, and count the hole's own. They're only a rough guide to a shift, since a hole makes its atom's basin swell, and the border between two atoms of one element moves easily. So a species' gain of Bader electrons overstates what the hole draws from the slab, most of all where its atom is bonded to the surface. A bond here is a distance within about 0.4 Å of the sum of two covalent radii.", "scale": "The calculation gives only differences, so each functional is made to match one measured line of each element, which no shift depends on: Si 2p3/2 at 107.1 eV in SiH4 gas (our estimate from the 107.3 eV that Ozaki et al., 2016 give for Si 2p, which we take for the doublet's centre); Cl 2p3/2 at 207.39 eV in HCl gas (as given by Beach, 1985); Pd 3d5/2 at 335.08 eV from the Fermi level in palladium (as given by NIST Technical Note 1289).", "known_errors": "Our lab check was on faces of metals, clean and with atoms or small molecules. r²SCAN missed 19 measured shifts of the substrate's own top atoms by 0.07 eV on average, or 20% of their mean size (RPBE by 0.06 eV and PBEsol by 0.06 eV), and by 0.1 at most, and had the right sign in 15 of the 15 of 0.2 eV or more. It missed 34 binding energies by 0.20 eV on average, or 0.05% (RPBE by 0.26 eV and PBEsol by 0.27 eV), and by 0.7 at most. In a change of those from one species or surface to another it missed by 0.29 eV, or 23% of the changes' mean size. That met our own marks. It had no case like this one, with such a species on this sort of substrate, so these values' errors may be larger. On the molecules by which we chose the PAW files, r²SCAN's shifts differed on average from those of all-electron PySCF, whose whole core relaxes, by 0.18 eV for Si (7%; 6 molecules; 0.11 eV in the final-state part alone), 0.09 eV for Cl (3%; 7 molecules; 0.03 eV in the final-state part alone) and 0.12 eV for Pd (in a shift of only 0.0; 2 molecules; 0.01 eV in the final-state part alone). In tests on Al, Cu or Ru, a line moved by 0.02 eV on average and 0.07 at most with the holes twice as far apart, at the same coverage (6 holes, in PBEsol); by 0.01 eV on average and 0.02 at most with a finer k-mesh (6 holes, in PBEsol); by 0.04 eV on average and 0.14 at most with a cutoff of 600 eV and exact projectors (6 holes, in r²SCAN). At the top of a tall species the holes' distance moved one by 0.11 eV. No thicker slab of a metal was tested. No shift of a surface species from a free molecule was checked against measurements, and such a one also has the error of the face's vacuum level. The lines are for this coverage, and include the field of the species in the other cells. In three PBEsol tests outside metals, a quarter of the coverage moved a line by 0.14 to 0.37 eV, or 14 to 27% of the species' change to the vacuum level. A line also depends on its structure: bonds 0.02 Å shorter moved one molecule's Hf 4f by 0.22 eV.", "substrate": {"about": "Its own lines are of a hole in a supercell of 64 atoms of the bulk crystal, at the slab's calculated lattice. The scales' crystals have lattices of their own, so even a pure metal's line can differ a little from the one that sets its scale.", "binding_energy_eV": {"Pd 3d5/2": {"r²SCAN": 335.09, "RPBE": 335.09, "PBEsol": 335.09}}, "clean_face's_work_function_eV": {"r²SCAN": 5.28, "RPBE": 5.08, "PBEsol": 5.4}, "work_function_with_the_species_in_r²SCAN_eV": 5.64}, "lines": [{"line": "Si 2p3/2", "atom": "Si1", "which_is": "Si in Cl3Si, bonded to 3 Cl, and to 3 Pd of the surface", "atoms_like_it_with_itself": 1, "bond_lengths_ang": {"Cl": [2.1, 2.11, 2.2], "surface Pd": [2.39, 2.4, 2.44]}, "height_over_the_clean_face's_outermost_heavy_atom_ang": 1.8, "binding_energy_eV": {"r²SCAN": 101.07, "RPBE": 101.04, "PBEsol": 101.05}, "shifts": [{"from": "free SiCl4's Si bonded to 4 Cl", "eV": {"r²SCAN": -3.85, "RPBE": -3.79, "PBEsol": -3.54}, "initial-state_part_in_r²SCAN_eV": -0.92, "final-state_part_in_r²SCAN_eV": -2.93}], "in_r²SCAN": {"bader_charge_without_and_with_the_hole_e": [2.18, 1.36], "species'_gain_of_bader_electrons_with_the_hole": 1.18, "correction_for_the_hole's_images_already_included_eV": -0.01}}, {"line": "Cl 2p3/2", "atom": "Cl2", "which_is": "Cl, bonded to 3 Pd of the surface", "atoms_like_it_with_itself": 1, "bond_lengths_ang": {"surface Pd": [2.42, 2.43, 2.43]}, "height_over_the_clean_face's_outermost_heavy_atom_ang": 1.8, "binding_energy_eV": {"r²SCAN": 198.0, "RPBE": 198.09, "PBEsol": 198.15}, "shifts": [{"from": "free SiCl4's Cl bonded to Si", "eV": {"r²SCAN": -3.44, "RPBE": -3.43, "PBEsol": -3.15}, "initial-state_part_in_r²SCAN_eV": 0.22, "final-state_part_in_r²SCAN_eV": -3.66}], "in_r²SCAN": {"bader_charge_without_and_with_the_hole_e": [-0.37, 0.01], "species'_gain_of_bader_electrons_with_the_hole": 0.66, "correction_for_the_hole's_images_already_included_eV": -0.01}}, {"line": "Cl 2p3/2", "atom": "Cl3", "which_is": "Cl in Cl3Si, bonded to Si, and to Pd of the surface", "atoms_like_it_with_itself": 1, "bond_lengths_ang": {"Si": [2.2], "surface Pd": [2.6]}, "height_over_the_clean_face's_outermost_heavy_atom_ang": 2.5, "binding_energy_eV": {"r²SCAN": 198.22, "RPBE": 198.26, "PBEsol": 198.25}, "shifts": [{"from": "free SiCl4's Cl bonded to Si", "eV": {"r²SCAN": -3.21, "RPBE": -3.27, "PBEsol": -3.04}, "initial-state_part_in_r²SCAN_eV": -0.09, "final-state_part_in_r²SCAN_eV": -3.12}], "in_r²SCAN": {"bader_charge_without_and_with_the_hole_e": [-0.63, -0.05], "species'_gain_of_bader_electrons_with_the_hole": 0.62, "correction_for_the_hole's_images_already_included_eV": -0.02}}, {"line": "Cl 2p3/2", "atom": "Cl4", "which_is": "Cl in Cl3Si, bonded to Si", "atoms_like_it_with_itself": 2, "bond_lengths_ang": {"Si": [2.1]}, "height_over_the_clean_face's_outermost_heavy_atom_ang": 2.9, "binding_energy_eV": {"r²SCAN": 198.28, "RPBE": 198.31, "PBEsol": 198.28}, "shifts": [{"from": "free SiCl4's Cl bonded to Si", "eV": {"r²SCAN": -3.15, "RPBE": -3.21, "PBEsol": -3.01}, "initial-state_part_in_r²SCAN_eV": -0.45, "final-state_part_in_r²SCAN_eV": -2.7}], "in_r²SCAN": {"bader_charge_without_and_with_the_hole_e": [-0.69, -0.05], "species'_gain_of_bader_electrons_with_the_hole": 0.61, "correction_for_the_hole's_images_already_included_eV": -0.04}}, {"line": "Pd 3d5/2", "atom": "Pd5", "which_is": "surface Pd bonded to 9 Pd, and to Si of the species", "atoms_like_it_with_itself": 3, "bond_lengths_ang": {"Pd": "2.72 to 2.81", "species Si": [2.44]}, "height_over_the_clean_face's_outermost_heavy_atom_ang": 0.1, "binding_energy_eV": {"r²SCAN": 335.36, "RPBE": 335.31, "PBEsol": 335.27}, "shifts": [{"from": "the substrate's own line", "eV": {"r²SCAN": 0.28, "RPBE": 0.22, "PBEsol": 0.19}, "initial-state_part_in_r²SCAN_eV": -0.17, "final-state_part_in_r²SCAN_eV": 0.45}], "in_r²SCAN": {"bader_charge_without_and_with_the_hole_e": [-0.13, 0.1], "range_of_the_like_atoms'_initial-state_shifts_from_this_one_eV": [-0.05, 0.06], "correction_for_the_hole's_images_already_included_eV": 0.0}}, {"line": "Pd 3d5/2", "atom": "Pd6", "which_is": "surface Pd bonded to 9 Pd, and to Cl of the species", "atoms_like_it_with_itself": 4, "bond_lengths_ang": {"Pd": "2.68 to 2.89", "species Cl": [2.43]}, "height_over_the_clean_face's_outermost_heavy_atom_ang": 0.0, "binding_energy_eV": {"r²SCAN": 335.02, "RPBE": 334.99, "PBEsol": 334.99}, "shifts": [{"from": "the substrate's own line", "eV": {"r²SCAN": -0.07, "RPBE": -0.09, "PBEsol": -0.09}, "initial-state_part_in_r²SCAN_eV": -0.17, "final-state_part_in_r²SCAN_eV": 0.1}], "in_r²SCAN": {"bader_charge_without_and_with_the_hole_e": [0.09, 0.26], "range_of_the_like_atoms'_initial-state_shifts_from_this_one_eV": [-0.1, 0.05], "correction_for_the_hole's_images_already_included_eV": 0.0}}], "agreement_of_the_functionals": {"shifts_whose_sign_they_agree_on": 5, "shifts_whose_sign_they_disagree_on": 0, "other_shifts_within_0.1_eV_of_zero_in_one_or_more": 1, "their_mean_span": "0.19 eV, or 8% of the shifts' mean size"}, "clean_face's_top_atoms'_binding_energies_in_r²SCAN_eV": ["Pd bonded to 9 Pd, 0.0 Å deep: 334.83", "Pd bonded to 12 Pd, 2.2 Å deep: 335.02"], "structure": {"about": "In Å, with z along the outward normal. The atoms with lines are numbered, and the rest of the species and the slab's nearest atoms follow.", "cell_ang": [[11.004, 0.0, 0.0], [-5.502, 9.529, 0.0], [0.0, 0.0, 20.0]], "atoms": ["Si1 0.00 0.00 0.00", "Cl2 -4.15 2.27 -0.04", "Cl3 -0.01 2.09 0.70", "Cl4 -1.62 -0.76 1.10", "Pd5 -0.01 -1.70 -1.75", "Pd6 -2.71 3.11 -1.81", "Cl 1.65 -0.75 1.08", "Pd 1.39 0.67 -1.83", "Pd -1.40 0.67 -1.83", "Pd -5.58 3.10 -1.80", "Pd -4.15 0.60 -1.80", "Pd 0.02 3.06 -1.71", "Pd -1.39 3.84 -4.01", "Pd -1.37 5.46 -1.81", "Pd 1.36 -4.05 -1.82", "Pd -1.40 -4.06 -1.81", "Pd 2.75 -1.71 -1.78", "Pd -2.76 -1.74 -1.78", "Pd -4.14 3.86 -4.07", "Pd -2.77 1.47 -4.07", "Pd -0.02 -3.29 -4.06", "Pd -1.39 -0.92 -4.07", "Pd 1.36 -0.92 -4.07"]}, "run_times": ["the ground state of a slab in VASP, in PBEsol and then RPBE and then r²SCAN (69 atoms): 1,616 s on 16 vCPUs (AMD EPYC).", "a core hole of a slab in VASP, in PBEsol and then RPBE and then r²SCAN, 6 runs (69 atoms): 1,477 to 2,243 s each on 16 vCPUs (AMD EPYC, Intel Xeon)."]}